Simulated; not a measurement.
{"formula": "La5P4O", "space_group": "I4", "property": "electric field gradients and quadrupole couplings", "method": {"name": "r²SCAN+rVV10", "program": "dft", "known_error": "In our tests on 74 crystals, 83 quadrupole couplings of various elements lay typically 10% from the measured ones, and within 25% four times in five, though small ones can be far off."}, "notes": ["The gradients are for atoms at rest. Vzz is the tensor's principal value of largest size. A coupling is the size of eQVzz/h, for the isotope's tabulated quadrupole moment Q (Stone, IAEA, INDC(NDS)-0833, 2021). A site's number counts its element's sites in the structure's order."], "caution": "Some of these results are doubtful; see the notes after them.", "structure": {"cell": {"a": 9.29, "c": 5.978}, "sites": [["La", "2a", 0, 0, 0], ["La", "8c", 0.0962, 0.2896, 0.4483], ["P", "8c", 0.0954, 0.3, 0.9483], ["O", "2a", 0, 0, 0.3888]], "relaxed_in": "r²SCAN+rVV10", "starting_structure": "a calculated one from the Alexandria database"}, "values": {"sites": {"La1": {"Vzz_1e21_V_per_m2": 14.0, "asymmetry": 0.0, "Vzz_axis": "along c (towards a neighbouring O)", "isotope": "139La", "quadrupole_coupling_size_MHz": 69.8, "highest_NQR_line_MHz": 15.0}, "La2": {"Vzz_1e21_V_per_m2": 9.59, "asymmetry": 0.15, "Vzz_axis": "along its bonds to O and P", "isotope": "139La", "quadrupole_coupling_size_MHz": 47.8, "highest_NQR_line_MHz": 10.2}, "P": {"Vzz_1e21_V_per_m2": -0.46, "asymmetry": 0.98}, "O": {"Vzz_1e21_V_per_m2": -1.86, "asymmetry": 0.0, "isotope": "17O", "quadrupole_coupling_size_MHz": 1.15, "highest_NQR_line_MHz": 0.345}}}, "ground_state": {"method": "r²SCAN+rVV10", "program": "dft", "energy_above_hull_meV_per_atom": 50, "magnetic_order": "none"}, "notes_on_the_results": {"notes": ["At P and O, a coarser mesh of k-points may change the gradient by up to a quarter, or by 0.04 × 10²¹ V/m² where it is small.", "Where the asymmetry is near 1, Vzz's sign and axis say little."]}, "run_times": {"this_property": ["r²SCAN+rVV10 single point with electric field gradients, 2 runs (10 atoms): 22 s (768 k-points) and 38 s (2,048 k-points) on 16 vCPUs (AMD EPYC)."]}}